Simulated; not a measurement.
{"formula": "Sr2RhCu", "space_group": "Amm2", "property": "plasma frequency and Fermi velocity", "method": {"name": "r²SCAN", "program": "The DFT code and BoltzTraP2 26.3.1", "known_error": "In our tests on 28 metals, its plasma frequencies missed the measured ones by 13% in the median and were mostly too high, most of all in the magnets Fe and FeSn, at 1.7 and 2.6 times the measured."}, "notes": ["BoltzTraP2 interpolated the bands from 808 irreducible k-points. The sums over the Fermi surface are at 300 K, without spin–orbit coupling. The plasma frequency is Drude's, unscreened. All electrons are taken to have one mean free path λ, which isn't calculated. Correlations that make electrons heavier are left out."], "caution": "The crystal's structure or ground state is in some doubt; see the notes after the results.", "structure": {"cell": {"a": 4.356, "b": 4.463, "c": 11.028}, "sites": [["Sr", "2a", 0, 0, 0], ["Sr", "2b", 0.5, 0, 0.2814], ["Rh", "2a", 0, 0, 0.6912], ["Cu", "2b", 0.5, 0, 0.5888]], "relaxed_in": "r²SCAN", "starting_structure": "a calculated one from the Alexandria database"}, "values": {"plasma_frequency_eV": 2.2, "rms_fermi_velocity_1e5_m_per_s": 3.73, "resistivity_times_mean_free_path_1e-16_ohm_m2": 42.6, "lowest_plasma_frequency_eV": 1.78, "highest_plasma_frequency_eV": 2.5, "resistivity_times_mean_free_path_along_best_axis_1e-16_ohm_m2": 31.9, "resistivity_times_mean_free_path_along_worst_axis_1e-16_ohm_m2": 66.6}, "ground_state": {"method": "r²SCAN", "program": "dft", "energy_above_hull_meV_per_atom": 38, "magnetic_order": "none"}, "notes_on_the_results": {"notes": ["The plasma frequency is 2.50 eV along a, 2.25 along c and 1.78 along b, with a root mean square of 2.20. On their own k-mesh, these sums have 0.36 states per eV and atom at the Fermi level.", "The resistivity times λ is 31.9 × 10⁻¹⁶ Ω m² along a, 41.5 along c and 66.6 along b, with a harmonic mean of 42.6.", "The remaining notes are on the crystal's structure and ground state.", "The crystal lies 38 meV per atom above another structure of this formula, one from OQMD in space group R3m."]}, "run_times": {"this_property": ["r²SCAN single point with band energies, 4 runs (4 atoms, 400 k-points): from 31 s (bands at 150 k-points) to 58 s (bands at 320 k-points) on 4 vCPUs (Intel Xeon), summing to 2.9 min.", "r²SCAN single point with band energies (4 atoms, 400 k-points, bands at 808 k-points): 7 s on 16 vCPUs (AMD EPYC).", "BoltzTraP2, band interpolation and Boltzmann transport, 3 runs (4 atoms, 3 bands): from 4 s (150 irreducible k-points) to 5 s (808 irreducible k-points) on 4 vCPUs (Intel Xeon), summing to 13 s.", "Together these used 14 vCPU-minutes."]}}